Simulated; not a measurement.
{"formula": "Fe6CoRu", "space_group": "R-3m", "property": "Bader charges", "method": {"name": "r²SCAN, with Bader's analysis of the density", "program": "our DFT code", "known_error": "In our tests on over 100 crystals, our DFT code's and VASP's mean charges of an element differed by 0.01 e in the median, and by about 0.3 e at most, in perchlorates, where our DFT code's match a calculation with all the electrons."}, "notes": ["Sites are numbered by element in the order of the structure's list, and are given only where an element's atoms differ by 0.05 e or more.", "A Bader charge is not an oxidation state: in a salt it's usually smaller, and in an alloy it also counts how the atoms share the space.", "Our own script averages the atoms' charges, and gives any maximum of the density on a bond between two like atoms of a non-metal or metalloid to those atoms.", "Electrons between the atoms, as in an electride, count as an atom's unless the density has a maximum there.", "The remaining notes are on the crystal's structure and ground state.", "r²SCAN puts the magnetic metals Cr, Fe and Co too low in energy beside many of their compounds, so one that has been made can seem unstable, most of all where that element is among its competing phases.", "r²SCAN can give a metal moments that are too large, or that the real one lacks, and can choose the wrong order."], "caution": "The crystal's structure or ground state is in some doubt; see the notes after the results.", "structure": {"cell": {"a": 4.088, "c": 19.902}, "sites": [["Fe", "6c", 0, 0, 0.1225], ["Fe", "6c", 0, 0, 0.2499], ["Fe", "6c", 0, 0, 0.3727], ["Co", "3a", 0, 0, 0], ["Ru", "3b", 0, 0, 0.5]], "relaxed_in": "r²SCAN", "starting_structure": "a calculated one from the Alexandria database"}, "values": {"mean_charges_e": {"Fe": 0.16, "Co": -0.24, "Ru": -0.7}, "charges_of_unlike_sites_e": {"Fe1": 0.22, "Fe2": 0.07, "Fe3": 0.18}, "mean_basin_volumes_Å3": {"Fe": 11.3, "Co": 12.2, "Ru": 16.2}}, "ground_state": {"method": "r²SCAN", "program": "our DFT code", "energy_above_hull_meV_per_atom": 34, "magnetic_order": "ferromagnetic"}, "notes_on_the_results": {"notes": ["The remaining notes are on the crystal's structure and ground state.", "The ground state leaves out spin–orbit coupling, which is strong on Ru, and can change or remove the moments, and with them the order and any gap."]}, "run_times": {"this_property": ["Our DFT code, r²SCAN single point with Bader charges (8 atoms, 864 k-points, spin-polarised): 50 s on 4 vCPUs (AMD EPYC)."]}}